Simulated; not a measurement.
{"formula": "Ag6VF12", "space_group": "R-3", "property": "band gap", "method": {"name": "HSE06, without phonons or spin–orbit coupling", "program": "dft", "known_error": "In our tests HSE06 left no gap in two magnets that are measured to have one of about 1 eV or more."}, "notes": ["The calculation keeps the crystal's symmetry, so it could miss a gap that needs orbitals or charges to order, or atoms to pair.", "The remaining notes are on the crystal's structure and ground state.", "r²SCAN can choose the wrong magnetic order, or give one to a crystal that really has none."], "caution": "Some of these results are doubtful; see the notes after them.", "structure": {"cell": {"a": 10.059, "c": 9.726}, "sites": [["Ag", "18f", 0.0363, 0.2471, 0.6485], ["V", "3a", 0, 0, 0], ["F", "18f", 0.0169, 0.2276, 0.3947], ["F", "18f", 0.0501, 0.1683, 0.8949]], "relaxed_in": "r²SCAN", "starting_structure": "a calculated one from the Alexandria database"}, "values": {"band_gap_eV": 0.0, "sizes_of_the_largest_moments_within_atomic_spheres_μB": {"V": 0.73, "Ag": 0.24, "F": 0.1}}, "ground_state": {"method": "r²SCAN", "program": "dft", "energy_above_hull_meV_per_atom": 17, "band_gap_eV": 0.14, "magnetic_order": "antiferromagnetic"}, "notes_on_the_results": {"notes": ["HSE06 closes the semilocal gap, though in our runs on magnetic salts it nearly always widened so narrow a gap, so its electrons may have settled in another state.", "The bands touch, cross or nearly do, so any gap is under 0.05 eV.", "The band edges aren't followed once the gap has closed, so how far the bands overlap or have crossed is unknown.", "HSE06's state is the lower of two that were found with the d or f orbitals filled differently, by 13 meV per atom."]}, "run_times": {"this_property": ["HSE06 single point with band energies, 4 runs (38 atoms, 3×3×3 k-mesh, spin-polarised): from 21 min (bands at 4 k-points) to 3.0 h (bands at 15 k-points) on 32 vCPUs, summing to 7.7 h.", "PBEsol+U single point (38 atoms, 9 k-points, spin-polarised): 26 s on 4 vCPUs (AMD EPYC).", "PBEsol+U search for the lowest filling of the orbitals (38 atoms, 9 k-points, spin-polarised, light settings): 4.5 min on 16 vCPUs (AMD EPYC).", "PBEsol+U single point (38 atoms, 9 k-points, spin-polarised): 23 s on 4 vCPUs (AMD EPYC).", "Together these used 248 vCPU-hours."]}}